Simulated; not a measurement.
{"material": "amorphous Si₇₀N₃₀ at 2.581 g/cm³", "family": "covalent amorphous films", "design": {"base": "Si", "second": "N", "second_percent": 30, "third": null, "third_percent": 0, "fourth": null, "fourth_percent": 0, "packing": 99}, "nominal_atomic_percent": {"N": 30.0, "Si": 70.0}, "method": "One cell of this glass, which learned potentials quenched from the melt and DFT then relaxed. One cell's values scatter about the glass's. Springs hindered gas molecules from forming while it was hot, and where there is Si they also hinder any O from bonding to C or H. The density is an input. So fast a quench leaves far more dangling bonds than a real film has, and the composition may really crystallise or unmix. VASP then calculated the cells in r²SCAN+rVV10 at one k-point, without spin. A cell counts as relaxed if no force is over 0.15 eV/Å. A learned potential proposes how the ions follow a strain or a field, and directions in which it slides are pinned. That can leave one cell's modulus a fifth too high. The moduli are Voigt's averages, an upper bound. Neighbours are counted within 0.4 Å of the sum of their covalent radii but not across four-membered rings, and their means are over the atoms other than hydrogen. The mean bond length averages each kind of bond's median, and leaves out bonds to hydrogen. The formation energy is from the elements' crystals and molecules, whose runs had their own cutoff and k-meshes, with no correction. The electrons' responses are plain r²SCAN's. The spectrum is of independent electrons on a finer mesh, with the empty bands raised by HSE06's shift. The index is at 633 nm, from ε∞ in a finite field, with that spectrum's dispersion. A defect's absorption can pull a cell's index below √ε∞.", "check_against_measurements": {"summary": "Against measurements on deposited films, at their measured densities, this method's mean error, and its root-mean-square error in a change, were: Young's modulus 15% high and 31% (9 cases, and 4 with no value); index 31% high and 76% (10 cases, and 7 with no value); dielectric constant κ 4% low and 23% (13 cases, and 1 with no value). Over amorphous materials of all sorts, they were 1% high and 2% for 50 bond lengths, and 1% high and 13% for 53 coordination numbers. The index did no better than predicting no change. No formation energy or thermal conductivity was compared.", "properties": {"Young's modulus": {"bar": "missed, with an error in a change of 31%, against a bar of 22% and 143% for predicting no change", "least_change_taken_as_resolved": "37%"}, "dielectric constant κ": {"bar": "missed, with an error in a change of 23%, against a bar of 15% and 40% for predicting no change", "least_change_taken_as_resolved": "27%"}, "mean bond length": {"bar": "missed, with an error in a change of 2.7% among films, against a bar of 2% and 22% for predicting no change", "least_change_taken_as_resolved": "4%"}, "mean coordination number": {"bar": "missed, with an error in a change of 13% (15% among films), against a bar of 10% and 69% for predicting no change", "least_change_taken_as_resolved": "17%"}}, "failed": {"refractive index": "an error in a change of 76%, against a bar of 3.5% and 18% for predicting no change"}}, "atoms_in_the_cell": {"N": 30, "Si": 70}, "density_g_per_cm3": 2.581, "youngs_modulus_gpa": 164.524, "mean_coordination": 3.7, "mean_bond_length_angstrom": 2.074, "formation_energy_ev_per_atom": -0.358, "pressure_gpa": -1.792, "bulk_modulus_gpa": 101.624, "shear_modulus_gpa": 66.87, "hse06_gap_between_levels_at_gamma_ev": 0.485, "failures": ["It gave no response to a field. The electrons didn't reach self-consistency."], "structure_from_the_learned_potential": {"cubic_cell_side_angstrom": 11.536, "positions_angstrom": {"N": [[0.164, 4.632, 6.686], [4.421, 9.789, 10.861], [8.842, 9.123, 11.506], [1.946, 5.167, 8.874], [4.569, 9.68, 5.129], [10.94, 6.372, 8.278], [2.021, 2.691, 5.284], [1.617, 7.179, 6.722], [2.274, 9.934, 6.737], [9.035, 10.571, 2.485], [2.432, 8.586, 9.218], [3.731, 0.675, 6.587], [4.784, 9.772, 7.917], [5.86, 0.75, 10.008], [7.235, 8.839, 2.479], [11.094, 10.957, 11.162], [11.136, 9.009, 1.621], [2.117, 8.561, 0.671], [4.365, 9.414, 2.2], [6.743, 10.976, 0.718], [11.037, 3.539, 4.285], [3.746, 6.907, 4.87], [8.961, 8.335, 8.734], [1.804, 2.364, 8.064], [11.47, 9.062, 7.874], [1.24, 8.187, 3.857], [7.016, 7.152, 10.417], [6.857, 9.786, 9.671], [1.878, 5.31, 4.628], [11.317, 8.216, 10.438]], "Si": [[6.48, 1.045, 1.547], [1.524, 7.974, 10.635], [8.706, 1.859, 8.09], [9.812, 5.548, 0.176], [2.17, 1.513, 6.566], [8.171, 9.531, 3.786], [8.537, 0.819, 2.906], [4.13, 10.433, 3.61], [2.007, 7.029, 4.997], [5.054, 1.835, 6.819], [10.841, 10.44, 2.566], [3.417, 9.751, 0.76], [4.178, 8.892, 9.331], [7.681, 11.418, 5.032], [5.609, 8.188, 2.54], [6.528, 0.941, 8.388], [9.544, 0.558, 6.284], [5.923, 10.731, 10.756], [0.939, 5.844, 7.653], [7.49, 5.81, 11.453], [9.843, 1.968, 1.285], [0.166, 2.32, 8.757], [9.666, 8.514, 5.263], [4.689, 4.335, 2.693], [10.087, 5.33, 7.123], [8.876, 4.04, 1.805], [4.805, 1.121, 3.272], [6.529, 10.18, 7.999], [0.981, 8.026, 2.044], [2.031, 11.379, 3.511], [4.394, 4.105, 6.844], [3.662, 5.141, 4.746], [8.131, 4.133, 7.868], [7.538, 3.724, 10.235], [5.555, 6.098, 1.395], [2.851, 3.683, 8.604], [10.953, 3.665, 10.588], [2.566, 2.054, 3.699], [3.91, 3.33, 10.788], [5.913, 2.189, 10.993], [6.957, 6.995, 5.997], [0.873, 4.021, 5.23], [7.95, 8.559, 10.111], [3.892, 10.433, 6.596], [0.182, 9.532, 4.506], [2.027, 5.734, 10.553], [10.212, 4.897, 3.486], [2.909, 2.946, 1.49], [1.034, 11.056, 6.166], [10.919, 10.733, 7.741], [9.223, 2.061, 10.589], [9.83, 2.261, 4.59], [10.592, 9.314, 0.001], [8.192, 8.691, 7.144], [9.105, 6.235, 5.152], [5.524, 6.843, 9.493], [10.615, 7.936, 8.853], [6.157, 5.483, 7.585], [10.758, 0.381, 9.738], [7.85, 3.468, 5.21], [0.09, 0.427, 1.004], [6.32, 1.682, 4.958], [1.11, 4.239, 0.612], [7.93, 9.854, 1.253], [4.303, 5.611, 11.027], [5.087, 7.994, 4.803], [1.614, 8.67, 7.649], [6.862, 3.49, 3.049], [2.444, 0.438, 1.258], [11.523, 5.896, 1.812]]}}, "structure_relaxed_by_dft": {"cubic_cell_side_angstrom": 11.536, "positions_angstrom": {"N": [[0.155, 4.643, 6.688], [4.449, 9.773, 10.857], [8.866, 9.134, 11.502], [1.933, 5.155, 8.885], [4.594, 9.677, 5.112], [10.949, 6.378, 8.289], [1.998, 2.67, 5.275], [1.618, 7.186, 6.736], [2.288, 9.929, 6.72], [9.061, 10.56, 2.486], [2.44, 8.597, 9.22], [3.73, 0.678, 6.599], [4.796, 9.778, 7.908], [5.849, 0.748, 9.994], [7.243, 8.844, 2.471], [11.15, 10.952, 11.188], [11.156, 9.007, 1.63], [2.13, 8.549, 0.675], [4.38, 9.401, 2.201], [6.775, 10.994, 0.708], [11.024, 3.527, 4.288], [3.742, 6.907, 4.885], [8.97, 8.334, 8.737], [1.787, 2.358, 8.052], [11.476, 9.078, 7.888], [1.226, 8.196, 3.875], [6.998, 7.183, 10.419], [6.885, 9.808, 9.66], [1.87, 5.308, 4.652], [11.336, 8.22, 10.44]], "Si": [[6.497, 1.065, 1.543], [1.544, 7.967, 10.631], [8.669, 1.919, 8.063], [9.782, 5.52, 0.2], [2.158, 1.493, 6.563], [8.177, 9.538, 3.784], [8.596, 0.808, 2.917], [4.131, 10.437, 3.601], [2.0, 7.035, 5.015], [5.058, 1.832, 6.8], [10.864, 10.435, 2.577], [3.428, 9.756, 0.76], [4.195, 8.885, 9.324], [7.659, 11.437, 5.022], [5.619, 8.186, 2.545], [6.524, 0.944, 8.381], [9.486, 0.593, 6.329], [5.937, 10.733, 10.75], [0.945, 5.847, 7.656], [7.479, 5.86, 11.48], [9.806, 1.976, 1.224], [0.145, 2.34, 8.741], [9.656, 8.461, 5.267], [4.649, 4.357, 2.67], [10.083, 5.315, 7.176], [8.856, 4.027, 1.819], [4.776, 1.112, 3.22], [6.534, 10.173, 7.985], [0.991, 8.026, 2.05], [2.012, 11.332, 3.488], [4.376, 4.095, 6.843], [3.648, 5.139, 4.761], [8.116, 4.192, 8.047], [7.549, 3.74, 10.327], [5.549, 6.116, 1.39], [2.847, 3.678, 8.599], [10.955, 3.658, 10.604], [2.544, 2.027, 3.698], [3.906, 3.343, 10.78], [5.893, 2.183, 10.993], [6.949, 6.983, 6.023], [0.859, 4.014, 5.235], [7.961, 8.572, 10.112], [3.904, 10.434, 6.58], [0.164, 9.538, 4.531], [2.023, 5.732, 10.557], [10.201, 4.9, 3.489], [2.892, 2.968, 1.503], [1.04, 11.045, 6.156], [10.941, 10.752, 7.731], [9.256, 2.056, 10.528], [9.834, 2.228, 4.565], [10.617, 9.312, 0.005], [8.19, 8.669, 7.154], [9.058, 6.142, 5.176], [5.523, 6.862, 9.47], [10.625, 7.944, 8.861], [6.152, 5.458, 7.598], [10.785, 0.368, 9.765], [7.833, 3.503, 5.041], [0.107, 0.438, 1.04], [6.302, 1.693, 4.922], [1.103, 4.25, 0.613], [7.951, 9.858, 1.249], [4.307, 5.63, 11.01], [5.097, 7.983, 4.808], [1.62, 8.686, 7.65], [6.789, 3.373, 2.927], [2.494, 0.443, 1.259], [11.515, 5.897, 1.809]]}}, "run_times": ["melt and quenches on learned NEPs in LAMMPS, and an anneal on PET-MAD-S 1.6, 6 runs (100 atoms): 3,439 to 4,794 s each on 4 vCPUs (AMD EPYC).", "r²SCAN+rVV10 relaxation in VASP, 6 runs (100 atoms): 400 to 942 s each on 16 vCPUs (AMD EPYC, Intel Xeon).", "r²SCAN response to a field in VASP, with no result, 2 runs: 98 to 5,047 s each on 16 vCPUs (AMD EPYC).", "r²SCAN+rVV10 elastic constants in VASP, 6 runs (100 atoms): 523 to 1,063 s each on 16 vCPUs (AMD EPYC, Intel Xeon).", "HSE06 levels in VASP, 4 runs (100 atoms): 92 to 180 s each on 16 vCPUs (AMD EPYC, Intel Xeon).", "r²SCAN optical spectrum in VASP, 4 runs (100 atoms): 434 to 617 s each on 16 vCPUs (AMD EPYC, Intel Xeon).", "r²SCAN response to a field in VASP, 2 runs (100 atoms): 1,940 to 2,856 s each on 16 vCPUs (AMD EPYC).", "r²SCAN+rVV10 force constants in VASP, 2 runs (100 atoms): 520 to 660 s each on 16 vCPUs (AMD EPYC).", "a step, with no result: 9,514 s on 16 vCPUs (AMD EPYC)."]}